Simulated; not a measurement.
{"compound": "Pd(C12H28NP2Te2)2", "formula": "C24H56N2P4PdTe4", "g_per_mol": 1113.4, "ligands_with_charges_guessed_from_their_bond_lengths": {"C12H28NP2Te2": "CC(C)P(=[Te])(N=P([Te-])(C(C)C)C(C)C)C(C)C, bound by 2 Te"}, "crystal": "The start is a measured structure (at 173 K, Robertson et al., 2009, doi:10.1039/b911490d; COD 7002500). As it's used here, it's in P-1 and is made of molecules, with 1 C24H56N2P4PdTe4 in a primitive cell.", "method": "Plane-wave PAW DFT in VASP 6.6.1, at 520 eV, without spin–orbit coupling. rev-vdW-DF2 relaxed the crystal, with its cell and in its starting symmetry unless a mode at Γ proved clearly unstable, and the free molecule. r²SCAN-D4, r²SCAN+rVV10 and, in all but the dearest crystals, PBE0-D4 are single points on those structures. The compound is taken to stay this crystal and to evaporate whole: melting, other crystal forms, the loss of a ligand and decomposition weren't calculated, so a value doesn't show that it can be sublimed. Each molecule is in a cube that keeps it over 9 Å from its images, with a dipole correction. The crystal's k-mesh is 2×2×2 for its energies, in a primitive cell of 9.5×10.0×10.0 Å. PBE0's exact exchange is cut off at 7 Å in both phases. No larger or smaller molecule was tried in the vapour. Every method shares rev-vdW-DF2's harmonic vibrations. The crystal has no thermal expansion or disorder, which overstates the entropy of sublimation and the pressure. The gas is ideal, with one conformer and any mirror image. Above its melting point the real pressure is the liquid's, which is lower. The vibrations come from finite differences, of 0.007 Å in the gas and 0.007 Å in the crystal, in a cell of 182 atoms at one k-point, with Phonopy and no dipole–dipole correction. Imaginary modes count as real, and none as under 8 cm⁻¹. By our own approximation, each group that can turn has a weak further spring, so that its entropy tends to a free rotor's and doesn't grow without limit.", "known_errors": ["In a check against measurements, rev-vdW-DF2 met our marks for enthalpies and temperatures, but missed our mark for changes between like compounds. They're mostly halides, carbonyls, cyclopentadienyls and β-diketonates, with no amide or alkoxide. Some vibrations, single points and gases' shapes were redone after its first scores.", "On 69 measured crystals the enthalpy's mean error was 13% in rev-vdW-DF2, 13% in r²SCAN-D4, 19% in r²SCAN+rVV10 and 11% in PBE0-D4, with biases of +8%, +3%, +17% and +3%. Part of that is the measurements', as two of one compound differ by 13% on average, in the 39 that have several. In rev-vdW-DF2 the change between 92 like pairs was off by 14 kJ/mol (81% of its mean size), with the right sign in 40 of the 53 changes of 10 kJ/mol or more.", "On 29, the kelvins at which a measured pressure is reached were off by 8%, 12%, 8% and 12%, in that order of methods, and the pressures by a mean 1.0, 1.6, 1.0 and 1.7 powers of ten. For the 16 metal-organics, hypothetical packings included, log10 of the calculated pressure over the measured one averaged +1.2, +1.9, +0.1 and +2.4, and 9 M(acac)3's entropies of sublimation were 12 to 20% too high, which r²SCAN+rVV10's high enthalpies offset.", "Hypothetical packings were off by 24% in 25 enthalpies and 15% in 6 temperatures, in rev-vdW-DF2. The worst temperature, ZrBr4's, was off by -44%.", "A second DFT program, our DFT code, repeated 44 early crystals' static energies on the same structures. It differed by a mean 1.5% in r²SCAN+rVV10, but was always lower in rev-vdW-DF2: by 4 to 7% for compounds with carbon, and by up to 18% for halides.", "In small crystals, 680 eV (six tested) or finer grids (five) moved the static energies by 0.6% at most. Another 3 Å on the least vacuum and the mesh's least repeat (eleven) moved them by up to 0.3%, or 2% in SbI3. A larger cell for the vibrations moved six crystals' entropies by up to 1.6%, and their lowest optical modes by up to 7%, but in 39 whose first cell had forces of over 0.04 eV/Å it moved the entropy by up to 6%, and in 17 of those a low mode by 10 to 58%. ", "For a random 30 early molecules of over 35 atoms, a longer search of the gas's shapes, from another seed, gained at most 0.6 kJ/mol (0.3% of the static energy). "], "spin": {"net_unpaired_electrons": "0", "about": "The lowest that was found in r²SCAN, for the molecule in its starting shape. It's held in both phases, with the crystal's molecules parallel.", "others_in_kJ_per_mol_above_it": {"2": 163}}, "sublimation": [{"change": "Pd(C12H28NP2Te2)2, crystal → Pd(C12H28NP2Te2)2, gas", "static_energy_kJ_per_mol": {"rev-vdW-DF2": 227.0, "r²SCAN-D4": 196.9, "r²SCAN+rVV10": 224.3, "PBE0-D4": 202.8, "range": "30.1 kJ/mol, 14% of their mean size"}, "enthalpy_at_298_K_kJ_per_mol": {"rev-vdW-DF2": 226.3, "r²SCAN-D4": 196.1, "r²SCAN+rVV10": 223.6, "PBE0-D4": 202.1, "range": "30.2 kJ/mol, 14% of their mean size"}, "entropy_at_298_K_and_1_bar_J_per_mol_K": 291, "zero_point_change_kJ_per_mol": -1.1}], "vapour_pressure_over_the_crystal": {"°C": [25, 350, 400, 450], "log10_Pa": {"r²SCAN-D4": [-14.2, 4.8, 5.8], "r²SCAN+rVV10": [-19.0, 1.3, 2.6, 3.8], "PBE0-D4": [-15.2, 3.1, 4.3, 5.3]}, "K_at_which_it_is_133_Pa_(1_Torr)": {"rev-vdW-DF2": 662, "r²SCAN-D4": 571, "r²SCAN+rVV10": 653, "PBE0-D4": 589, "range": "91 K, 15% of their mean size"}}, "parts_of_the_first_static_energy_kJ_per_mol": {"parting_the_rigid_molecules_in_rev-vdW-DF2": 236.1, "their_relaxing_in_the_gas_in_rev-vdW-DF2": -9.0, "the_D4_term_of_r²SCAN-D4": 139.6, "the_D4_term_of_PBE0-D4": 224.7}, "in_rev-vdW-DF2": {"mean_bonds_Å": {"measured": {"Pd–Te": 2.605}, "relaxed_crystal": {"Pd–Te": 2.627}, "gas": {"Pd–Te": 2.632}}, "crystal": {"density_g_per_cm3": 1.993, "short_contacts_between_molecules_Å": {"H···H": 2.15, "Te···H": 3.07, "C···H": 2.86}, "lowest_optical_modes_at_Γ_cm-1": "33 33 43 44 46 49 52 60 63 64 65 67", "space_group": "P-1", "hall_symbol": "-P 1", "cell_Å_and_degrees": [9.466, 10.032, 10.038, 77.532, 88.029, 85.367], "fractional_sites": "Te 0.6144 0.7605 0.4692; Te 0.6700 0.0511 0.6808; Pd 0.5000 0.0000 0.5000; P 0.6305 0.6358 0.7103; P 0.7988 0.8334 0.8047; N 0.7340 0.6895 0.8076; C 0.3499 0.5557 0.7168; C 0.3869 0.7673 0.8046; C 0.6948 0.3702 0.8527; C 0.8430 0.4512 0.6407; C 0.9951 0.8138 0.5951; C 0.0534 0.9597 0.7604; C 0.9128 0.7415 0.0660; C 0.6609 0.8462 0.0521; C 0.4508 0.6263 0.7901; C 0.6951 0.4577 0.7072; C 0.9855 0.8310 0.7428; C 0.8078 0.8505 0.9841; H 0.2467 0.5497 0.7718; H 0.3311 0.6151 0.6120; H 0.3892 0.4509 0.7105; H 0.2860 0.7560 0.8626; H 0.4571 0.8201 0.8577; H 0.3655 0.8337 0.7032; H 0.7399 0.2657 0.8510; H 0.7592 0.4140 0.9197; H 0.5872 0.3607 0.8970; H 0.8757 0.3441 0.6366; H 0.8453 0.5131 0.5357; H 0.9213 0.4876 0.7009; H 0.9542 0.7173 0.5842; H 0.9332 0.8982 0.5281; H 0.1065 0.8152 0.5588; H 0.1584 0.9655 0.7095; H 0.0675 0.9609 0.8686; H 0.9880 0.0530 0.7134; H 0.9073 0.7486 0.1743; H 0.8857 0.6379 0.0606; H 0.0232 0.7533 0.0303; H 0.6661 0.8680 0.1548; H 0.6217 0.7438 0.0631; H 0.5837 0.9222 0.9931; H 0.4728 0.5629 0.8932; H 0.6190 0.4206 0.6447; H 0.0380 0.7389 0.8092; H 0.8454 0.9536 0.9765"}, "gas": {"Pd(C12H28NP2Te2)2": {"search": "The learned potential OrbMol-v2 relaxed 40 shaken starts, with any groups turned, and no other isomer tried. DFT relaxed the shape that it has in the crystal's start, and the potential's lowest. They ended within 0.3 kJ/mol.", "ligand_atoms_at_bonding_distance": "Pd has 4 Te", "dipole_D": 0.0, "symmetry_within_0.3_Å": {"symmetry_number": 1}, "lowest_modes_cm-1": "2i 16 31 32 32 50 53 53 58 58 65 69", "structure_Å": "Te 1.750 -1.944 -0.310; Te -2.240 -1.185 -0.704; Te 2.240 1.185 0.704; Te -1.750 1.944 0.310; Pd 0.000 0.000 0.000; P 1.200 -2.618 -2.619; P -1.695 -3.128 -2.182; P 1.695 3.128 2.182; P -1.200 2.618 2.619; N -0.265 -3.200 -2.911; N 0.265 3.200 2.911; C 3.028 -0.812 -3.783; C 0.634 -0.033 -3.553; C 2.276 -4.331 -4.550; C 2.167 -5.193 -2.180; C -1.094 -4.792 -0.020; C -3.478 -4.849 -0.842; C -2.865 -4.414 -4.377; C -2.748 -1.893 -4.443; C 1.094 4.792 0.020; C 3.478 4.849 0.842; C 2.865 4.414 4.377; C 2.748 1.893 4.443; C -3.028 0.812 3.783; C -0.634 0.033 3.553; C -2.276 4.331 4.550; C -2.167 5.193 2.180; C 1.556 -1.231 -3.796; C 2.394 -3.965 -3.065; C -2.008 -4.700 -1.244; C -2.944 -3.123 -3.552; C 2.008 4.700 1.244; C 2.944 3.123 3.552; C -1.556 1.231 3.796; C -2.394 3.965 3.065; H 3.181 0.014 -4.496; H 3.318 -0.454 -2.782; H 3.708 -1.630 -4.067; H 0.769 0.702 -4.364; H -0.425 -0.323 -3.520; H 0.872 0.461 -2.596; H 2.951 -5.172 -4.777; H 1.248 -4.647 -4.788; H 2.545 -3.499 -5.215; H 2.898 -5.976 -2.436; H 2.278 -4.956 -1.111; H 1.157 -5.601 -2.341; H -0.036 -4.655 -0.278; H -1.358 -4.016 0.717; H -1.212 -5.779 0.457; H -3.608 -5.775 -0.259; H -4.157 -4.899 -1.705; H -3.791 -4.007 -0.203; H -3.583 -4.365 -5.211; H -1.857 -4.534 -4.803; H -3.100 -5.312 -3.787; H -3.524 -1.874 -5.226; H -1.764 -1.932 -4.937; H -2.814 -0.960 -3.866; H 0.036 4.655 0.278; H 1.358 4.016 -0.717; H 1.212 5.779 -0.457; H 3.608 5.775 0.259; H 4.157 4.899 1.705; H 3.791 4.007 0.203; H 3.583 4.365 5.211; H 1.857 4.534 4.803; H 3.100 5.312 3.787; H 3.524 1.874 5.226; H 1.764 1.932 4.937; H 2.814 0.960 3.866; H -3.181 -0.014 4.496; H -3.318 0.454 2.782; H -3.708 1.630 4.067; H -0.769 -0.702 4.364; H 0.425 0.323 3.520; H -0.872 -0.461 2.596; H -2.951 5.172 4.777; H -1.248 4.647 4.788; H -2.545 3.499 5.215; H -2.898 5.976 2.436; H -2.278 4.956 1.111; H -1.157 5.601 2.341; H 1.299 -1.679 -4.776; H 3.396 -3.549 -2.857; H -1.728 -5.493 -1.964; H -3.927 -3.051 -3.052; H 1.728 5.493 1.964; H 3.927 3.051 3.052; H -1.299 1.679 4.776; H -3.396 3.549 2.857"}}}, "doubts": ["Some of these results are doubtful; see the notes after them."], "notes_on_the_results": {"doubts": ["Free Pd(C12H28NP2Te2)2 has 1 mode under 15 cm⁻¹ in size. Unless it's only a group's turning, such a mode swings too far in the harmonic model, and each may overstate the pressure two to four times."]}, "run_times": ["r²SCAN single point on a molecule, to choose its spin, in VASP, 2 runs (91 atoms): 133 to 184 s each on 32 vCPUs (AMD EPYC).", "rev-vdW-DF2 relaxation of a crystal and its cell in VASP (91 atoms): 610 s on 16 vCPUs (AMD EPYC).", "rev-vdW-DF2 force constants of a crystal by finite differences in VASP, 4 runs (182 atoms): 4,936 to 6,629 s each on 16 vCPUs (AMD EPYC, Intel Xeon).", "phonons and free energies from the force constants, in Phonopy (91 atoms): 3 s on 4 vCPUs (Intel Xeon).", "single points on a crystal, up to r²SCAN+rVV10, in VASP (91 atoms): 705 s on 16 vCPUs (AMD EPYC).", "single points on a crystal, up to PBE0, in VASP (91 atoms): 3,527 s on 16 vCPUs (AMD EPYC).", "rev-vdW-DF2 single point on a molecule in its crystal's shape, in VASP (91 atoms): 337 s on 32 vCPUs (Intel Xeon).", "a search of a molecule's shapes, with the learned potential OrbMol-v2 (91 atoms): 312 s on 8 vCPUs (AMD EPYC).", "rev-vdW-DF2 relaxation of a molecule in VASP, 2 runs (91 atoms): 1,075 to 1,123 s each on 32 vCPUs (AMD EPYC, Intel Xeon).", "rev-vdW-DF2 force constants of a molecule by finite differences in VASP, 14 runs (91 atoms): 1,468 to 3,716 s each on 32 vCPUs (AMD EPYC, Intel Xeon).", "single points on a molecule, up to r²SCAN+rVV10, in VASP (91 atoms): 949 s on 32 vCPUs (AMD EPYC).", "single points on a molecule, up to PBE0, in VASP (91 atoms): 2,097 s on 32 vCPUs (AMD EPYC)."]}